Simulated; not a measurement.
{"material": "amorphous SiO₂/largely crystalline HfO₂ with an oxide layer of 75% Eu and 25% Rb", "family": "dipole layers between amorphous silica and largely crystalline hafnia", "design": {"dopant": "Rb", "codopant": "Eu", "share": 75}, "added_cations_1e14_per_cm2": {"Eu": 5.44, "Rb": 1.81}, "method": "Learned potentials made this structure. NEP89 quenched the two films, and PET-MAD relaxed them, and then, with every mass set to 25 u, melted the middle of the stack at 5000 K, held it at 3200 K for 4.5 ps, cooled it to 1400 K in 9 ps and then to 100 K, and relaxed it. r²SCAN in VASP at 420 eV (PAW, Γ point, dipole correction) then relaxed it for up to 12 steps, towards 0.12 eV/Å. Atoms tagged 0 stayed where the potentials put them, and those tagged 2 moved as one body. A threshold shift is the vacuum step of a blank, which is the same stack with a layer of HfO₂, less this stack's. The learned potential is poor for open 4f shells, so it melted Y in place of Eu, and only the DFT relaxation tells the two apart. There Eu is trivalent, with its 4f electrons held in the core, so their levels are left out of the gap. Our DFT code has no PAW file of Eu, Gd or Yb with 4f in the core, so VASP calculated these cells. The undoped ones are our DFT code's.", "check_against_measurements": "This method missed its check: for six elements, differences between mean shifts were 0.32 V off, where 0.25 was allowed and predicting no change gives 0.44. That supports a large change's direction, and not its size. The other quantities are unchecked. No measured shift was compared for Eu. No measured shift was compared for Rb.", "limits": "There is no silicon channel, gate metal or fixed charge, and the layer was put at the interface by hand. The potentials have no explicit long-range electrostatics. PET-MAD's energies favour large dipoles more than r²SCAN's do, so it probably exaggerates differences between layers. The slab's free faces can set its gap. The melt's height is fixed by an assumed volume for each oxide, which the added thickness mostly repeats.", "note": "This is one small glass. Its step scatters from glass to glass by 0.6 to 1.2 V, depending on the layer, so only the mean of many is a prediction. A state's shares are of its weight inside VASP's PAW spheres, and another division would give other shares.", "zero_of_the_shifts": "The blank only adds HfO₂ to HfO₂, which should shift nothing, yet its vacuum step lies 0.26 ± 0.05 V from that of the stack with no layer, for an unknown cause. So the zero of these shifts is unsure by about that much, and those from the blank were mostly more negative than the measured ones.", "threshold_shift_of_all_cells_V": {"mean": -0.809, "standard_error": 0.083, "cells": 127, "mean_from_the_stack_with_no_layer": -0.547}, "r2SCAN": {"vacuum_step_hafnia_less_silica_eV": -1.093, "slab_gap_eV": 3.976, "highest_filled_state_shares": {"O": 0.93, "Si": 0.0, "Hf": 0.06, "Eu": 0.01, "Rb": 0.0}, "lowest_empty_state_shares": {"O": 0.17, "Si": 0.0, "Hf": 0.81, "Eu": 0.02, "Rb": 0.0}, "threshold_shift_V": -0.729, "largest_force_left_eV_per_angstrom": 0.262, "dopants": {"Eu": {"effective_coordination_number": 5.47, "oxygen_bond_angstrom": 2.32, "share_of_its_oxygens_on_Si": 0.26, "share_of_its_oxygens_on_Hf": 0.78}, "Rb": {"effective_coordination_number": 5.55, "oxygen_bond_angstrom": 3.073, "share_of_its_oxygens_on_Si": 0.85, "share_of_its_oxygens_on_Hf": 0.38}}, "Si_O_Si_bridges": 42, "oxygens_on_one_Si": 12, "O_O_bonds": 0}, "structure_from_the_learned_potentials": {"cell_angstrom": [10.5, 10.5, 29.0], "elements": "O O Si O O O O O O Si Si Si Si O O Si O Si O O O Si Si O O Si O O Si O O O O Si O Si Si O O Si O O O O O O O O Si O O O Si O O O O Si Si Si Si O Si Si O O O O O Si O O Hf O O Hf O Hf Hf O O O Hf Hf O O Hf O Hf O Hf O O O Hf O Hf O O O O O Hf O O O O O O O O O O O O O O O O Hf O O Hf Hf O O O Hf O O Hf Hf O O O Hf O O Hf Hf O Hf Hf Hf Eu Eu O O O O Eu O Rb O O O Eu O Eu Eu Rb O", "tags": "110010010100100011101110111010101001111001101001011001010110000100111010212121212121211122222212111112212222111211112111111211222211222212212122111111111111111111", "positions_angstrom": [[3.226, 5.5, 20.199], [4.327, 8.702, 9.718], [0.344, 5.976, 6.066], [9.718, 9.804, 5.255], [2.852, 1.063, 11.591], [4.152, 6.838, 7.753], [7.251, 0.693, 5.139], [6.998, 4.137, 10.739], [0.529, 8.757, 7.374], [6.943, 0.111, 11.153], [0.458, 9.596, 8.746], [3.5, 6.407, 6.326], [4.14, 5.784, 10.867], [6.832, 5.11, 6.616], [0.654, 3.058, 7.798], [5.507, 4.121, 6.485], [6.914, 10.211, 9.61], [9.745, 9.549, 11.45], [7.923, 5.751, 8.987], [6.113, 8.684, 7.759], [2.968, 2.231, 8.666], [4.189, 3.176, 9.218], [7.019, 5.713, 10.349], [4.323, 5.068, 5.869], [0.191, 0.361, 11.731], [2.951, 8.443, 10.538], [4.566, 5.727, 12.425], [5.189, 3.599, 7.993], [1.349, 2.041, 8.808], [5.562, 2.706, 5.613], [5.499, 6.211, 10.036], [8.28, 10.356, 7.342], [7.405, 1.65, 11.218], [6.818, 10.139, 8.026], [4.544, 0.043, 5.223], [1.296, 1.557, 11.712], [6.838, 3.05, 14.144], [5.474, 10.439, 11.836], [9.745, 9.304, 9.812], [5.759, 1.071, 5.776], [3.595, 9.379, 7.373], [2.86, 6.823, 10.702], [5.085, 2.369, 10.306], [9.48, 6.137, 6.996], [1.1, 2.54, 12.967], [8.721, 3.647, 7.346], [3.735, 7.748, 5.364], [1.729, 9.075, 9.691], [0.486, 8.895, 5.739], [0.99, 2.4, 10.342], [10.17, 8.409, 12.483], [1.92, 6.02, 6.544], [4.563, 8.34, 8.177], [2.56, 6.911, 16.166], [1.916, 9.595, 5.295], [3.602, 4.438, 10.083], [0.292, 7.362, 5.17], [3.902, 0.041, 12.325], [6.302, 2.814, 11.281], [8.717, 0.44, 5.871], [3.476, 9.358, 5.745], [0.119, 4.393, 5.588], [10.071, 3.192, 6.582], [1.106, 7.137, 16.913], [9.642, 1.796, 5.869], [0.574, 0.648, 8.37], [3.215, 9.09, 12.001], [3.938, 0.439, 13.87], [5.837, 2.959, 12.835], [8.234, 5.179, 7.483], [8.149, 9.802, 11.899], [5.866, 0.78, 7.372], [6.62, 5.836, 22.334], [7.559, 6.458, 11.677], [4.871, 6.949, 22.043], [6.931, 8.487, 16.942], [6.619, 4.463, 23.806], [2.862, 1.459, 18.05], [1.373, 3.172, 23.434], [5.347, 7.12, 17.209], [3.122, 4.463, 23.805], [6.803, 0.566, 20.296], [8.372, 8.422, 23.43], [3.738, 8.342, 16.904], [1.374, 9.678, 21.848], [2.988, 0.27, 19.924], [4.805, 0.523, 15.628], [8.257, 1.504, 17.856], [3.12, 5.836, 22.332], [3.121, 9.713, 23.806], [10.121, 0.589, 22.33], [10.121, 4.466, 23.807], [3.121, 2.022, 23.861], [6.621, 7.272, 23.859], [1.119, 9.704, 19.575], [1.373, 4.427, 21.85], [9.837, 0.777, 16.826], [9.749, 5.938, 20.196], [0.555, 5.75, 17.566], [5.874, 10.385, 17.506], [10.148, 0.605, 20.256], [8.369, 4.427, 21.851], [8.372, 3.172, 23.434], [8.221, 7.0, 18.016], [10.121, 2.024, 23.858], [3.12, 7.272, 23.857], [4.871, 1.701, 22.044], [10.121, 7.275, 23.858], [3.987, 2.228, 16.578], [10.069, 8.569, 19.762], [3.24, 10.312, 16.762], [8.37, 9.677, 21.846], [0.044, 2.574, 16.314], [0.967, 0.527, 18.018], [6.274, 2.034, 15.307], [10.062, 0.479, 14.856], [8.371, 6.952, 22.043], [3.998, 8.565, 18.927], [6.883, 6.035, 20.266], [8.377, 7.718, 19.895], [5.09, 4.518, 18.465], [8.581, 9.604, 16.578], [10.164, 2.709, 14.373], [6.621, 0.586, 22.334], [7.892, 4.343, 17.426], [1.56, 8.324, 17.965], [10.12, 9.715, 23.8], [1.372, 8.422, 23.43], [4.871, 9.674, 21.849], [1.373, 1.704, 22.043], [8.221, 4.716, 19.339], [5.202, 10.194, 19.424], [4.872, 4.425, 21.848], [6.622, 2.022, 23.86], [6.622, 9.713, 23.805], [4.872, 8.42, 23.432], [9.72, 3.359, 19.55], [8.371, 1.703, 22.042], [3.121, 0.586, 22.334], [8.494, 1.716, 19.794], [1.371, 6.952, 22.042], [4.335, 3.596, 19.929], [10.12, 5.838, 22.334], [4.872, 3.171, 23.432], [6.394, 6.402, 13.499], [1.05, 4.733, 19.479], [5.249, 8.994, 15.53], [10.492, 7.531, 15.799], [6.99, 3.173, 19.749], [6.843, 4.614, 14.622], [9.401, 8.898, 14.541], [8.304, 2.538, 13.768], [0.006, 5.68, 11.717], [10.069, 4.667, 14.505], [2.505, 3.119, 19.145], [6.643, 8.607, 19.249], [5.03, 6.676, 19.289], [4.75, 1.773, 19.017], [6.288, 2.797, 17.491], [8.99, 5.696, 16.078], [2.972, 4.386, 14.868], [7.67, 7.442, 15.11]]}, "structure_after_r2SCAN": {"cell_angstrom": [10.5, 10.5, 29.0], "elements": "O O Si O O O O O O Si Si Si Si O O Si O Si O O O Si Si O O Si O O Si O O O O Si O Si Si O O Si O O O O O O O O Si O O O Si O O O O Si Si Si Si O Si Si O O O O O Si O O Hf O O Hf O Hf Hf O O O Hf Hf O O Hf O Hf O Hf O O O Hf O Hf O O O O O Hf O O O O O O O O O O O O O O O O Hf O O Hf Hf O O O Hf O O Hf Hf O O O Hf O O Hf Hf O Hf Hf Hf Eu Eu O O O O Eu O Rb O O O Eu O Eu Eu Rb O", "tags": "110010010100100011101110111010101001111001101001011001010110000100111010212121212121211122222212111112212222111211112111111211222211222212212122111111111111111111", "positions_angstrom": [[3.323, 5.072, 20.002], [4.293, 8.663, 9.719], [0.344, 5.976, 6.066], [9.718, 9.804, 5.255], [2.877, 0.903, 11.37], [4.152, 6.838, 7.753], [7.251, 0.693, 5.139], [6.967, 4.044, 10.635], [0.529, 8.757, 7.374], [6.963, 0.018, 11.143], [0.458, 9.596, 8.746], [3.5, 6.407, 6.326], [4.096, 5.688, 10.833], [6.832, 5.11, 6.616], [0.654, 3.058, 7.798], [5.507, 4.121, 6.485], [6.92, 10.134, 9.602], [9.754, 9.482, 11.345], [7.914, 5.73, 9.004], [6.113, 8.684, 7.759], [2.973, 2.177, 8.565], [4.18, 3.1, 9.168], [6.968, 5.648, 10.361], [4.323, 5.068, 5.869], [0.189, 0.304, 11.607], [2.912, 8.35, 10.514], [4.478, 5.604, 12.396], [5.189, 3.599, 7.993], [1.365, 2.027, 8.774], [5.562, 2.706, 5.613], [5.451, 6.129, 10.01], [8.28, 10.356, 7.342], [7.41, 1.564, 11.146], [6.818, 10.139, 8.026], [4.544, 0.043, 5.223], [1.352, 1.442, 11.606], [6.777, 2.85, 13.971], [5.494, 10.331, 11.819], [9.688, 9.286, 9.715], [5.759, 1.071, 5.776], [3.595, 9.379, 7.373], [2.822, 6.729, 10.628], [5.088, 2.232, 10.187], [9.48, 6.137, 6.996], [1.216, 2.336, 12.924], [8.721, 3.647, 7.346], [3.735, 7.748, 5.364], [1.693, 9.024, 9.694], [0.486, 8.895, 5.739], [1.03, 2.392, 10.311], [10.278, 8.286, 12.252], [1.92, 6.02, 6.544], [4.563, 8.34, 8.177], [2.781, 6.622, 16.059], [1.916, 9.595, 5.295], [3.573, 4.325, 10.069], [0.292, 7.362, 5.17], [3.896, -0.068, 12.21], [6.287, 2.709, 11.16], [8.717, 0.44, 5.871], [3.476, 9.358, 5.745], [0.119, 4.393, 5.588], [10.071, 3.192, 6.582], [1.305, 6.874, 16.751], [9.642, 1.796, 5.869], [0.574, 0.648, 8.37], [3.2, 8.968, 11.987], [3.829, 0.435, 13.722], [5.747, 2.832, 12.692], [8.234, 5.179, 7.483], [8.188, 9.728, 11.882], [5.866, 0.78, 7.372], [6.682, 5.435, 22.106], [7.429, 6.346, 11.744], [4.934, 6.549, 21.815], [7.277, 8.129, 16.838], [6.681, 4.062, 23.578], [3.0, 1.061, 17.794], [1.435, 2.772, 23.206], [5.653, 6.829, 16.856], [3.184, 4.062, 23.576], [6.843, 0.163, 20.086], [8.434, 8.022, 23.202], [4.062, 8.045, 16.542], [1.436, 9.277, 21.619], [3.054, -0.158, 19.667], [4.883, 0.194, 15.34], [8.21, 1.197, 17.657], [3.182, 5.435, 22.103], [3.183, 9.312, 23.578], [10.184, 0.189, 22.102], [10.183, 4.065, 23.578], [3.184, 1.622, 23.632], [6.684, 6.871, 23.63], [1.153, 9.404, 19.33], [1.435, 4.026, 21.622], [9.872, 0.658, 16.616], [9.823, 5.536, 19.995], [0.756, 5.452, 17.354], [5.903, 9.773, 17.182], [10.14, 0.216, 20.005], [8.432, 4.027, 21.623], [8.434, 2.771, 23.205], [8.542, 6.889, 17.823], [10.184, 1.623, 23.63], [3.183, 6.871, 23.628], [4.934, 1.3, 21.815], [10.184, 6.874, 23.63], [4.076, 1.878, 16.318], [10.249, 8.155, 19.819], [3.367, 9.949, 16.516], [8.432, 9.276, 21.618], [-0.353, 2.584, 16.111], [1.031, 0.329, 17.744], [6.379, 1.622, 15.008], [10.163, 0.379, 14.676], [8.433, 6.551, 21.814], [4.128, 8.174, 18.595], [6.981, 5.687, 20.05], [8.53, 7.377, 19.762], [5.086, 4.125, 18.213], [8.771, 9.419, 16.409], [10.118, 2.556, 14.127], [6.683, 0.186, 22.105], [7.973, 4.183, 17.405], [1.538, 8.068, 17.829], [10.183, 9.315, 23.571], [1.435, 8.022, 23.202], [4.933, 9.273, 21.621], [1.435, 1.303, 21.815], [8.305, 4.275, 19.324], [5.292, 9.761, 19.146], [4.934, 4.024, 21.62], [6.684, 1.621, 23.631], [6.684, 9.312, 23.577], [4.934, 8.019, 23.204], [9.756, 2.897, 19.408], [8.433, 1.302, 21.814], [3.183, 0.186, 22.106], [8.476, 1.294, 19.587], [1.433, 6.551, 21.813], [4.512, 3.123, 19.713], [10.182, 5.437, 22.106], [4.934, 2.77, 23.204], [6.246, 6.339, 13.658], [1.192, 4.303, 19.258], [5.212, 8.648, 14.929], [10.74, 7.239, 15.58], [6.954, 2.794, 19.608], [6.623, 4.309, 14.692], [9.612, 8.663, 14.381], [8.274, 2.533, 13.492], [-0.029, 5.552, 11.49], [10.198, 4.501, 14.154], [2.674, 2.663, 18.966], [6.772, 8.236, 19.096], [5.104, 6.26, 19.002], [4.893, 1.32, 18.714], [6.387, 2.621, 17.147], [9.278, 5.343, 15.968], [3.118, 3.976, 14.398], [7.91, 7.182, 15.037]]}, "run_times": ["melt and quench of 2 cells with the learned potential PET-MAD, 64 runs (162 atoms): 2,958 to 5,435 s each on 4 vCPUs (AMD EPYC, Intel Xeon).", "r²SCAN relaxation in VASP, 127 runs (162 atoms): 1,085 to 6,194 s each on 16 vCPUs (AMD EPYC, Intel Xeon).", "HSE06 single point in VASP, 4 runs (162 atoms): 1,265 to 1,934 s each on 16 vCPUs (AMD EPYC, Intel Xeon)."]}